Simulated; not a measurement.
{"formula": "Sc3NiSi2", "space_group": "Pnma", "property": "orbital make-up of the electronic states", "method": {"name": "r²SCAN, with Löwdin's projections of the states", "program": "our DFT code", "known_error": "In our tests on 61 crystals, our DFT code and VASP agreed within 0.05 eV on a centre and 1 point on a share nine times in ten, but another choice of orbitals often changes a share by 10 to 60% of itself, and typically moves a centre by 0.1 eV, or by 0.3 for an early metal's d and 0.7 for a metal's p."}, "notes": ["Our DFT code projects the states on free atoms' orbitals, made orthogonal by Löwdin's method, and our own script averages over energy, so counts and shares are approximate.", "A shell's centre is the mean energy of the middle 80% of its filled states, over all its element's atoms, and its marks are the means around their 10% and 90% points. Its count includes its share of the bonds, so a formally empty shell has one too.", "Energies are from the Fermi level, and states are counted down to −12 eV, or −17 for Sc 3d and Si 3p. A shell may have gaps between its marks, so its centre is a mean and needn't be a level. Weight in a distant band can pull a mark far out, and the centre too.", "Densities of states are of both spins, and are converged to about 5%, except beside narrow peaks and in dips. Those at the Fermi level are averaged over about 0.1 eV, so beside a steep edge they take in its tail.", "The rest of the states lies in shells that aren't named, such as most elements' outer s, or in no orbital, as between the atoms. Most metals' empty p shells aren't projected on, so their neighbours' counts and shares take in part of that weight.", "The d shell of Sc is wide enough to take in part of the neighbours' states, so its weight in the filled states and at the Fermi level can be too high."], "structure": {"cell": {"a": 10.597, "b": 3.934, "c": 10.406}, "sites": [["Sc", "4c", 0.0563, 0.25, 0.1225], ["Sc", "4c", 0.2174, 0.25, 0.8032], ["Sc", "4c", 0.3798, 0.25, 0.0613], ["Ni", "4c", 0.1299, 0.25, 0.363], ["Si", "4c", 0.3049, 0.25, 0.4988], ["Si", "4c", 0.4799, 0.25, 0.812]], "relaxed_in": "r²SCAN", "starting_structure": "a calculated one from the Alexandria database"}, "values": {"filled_shells": {"Sc 3d": {"electrons_per_atom": 1.8, "centre_eV": -1.78, "lower_mark_eV": -5.4, "upper_mark_eV": -0.2}, "Ni 3d": {"electrons_per_atom": 8.9, "centre_eV": -2.33, "lower_mark_eV": -3.4, "upper_mark_eV": -1.0}, "Si 3p": {"electrons_per_atom": 3.4, "centre_eV": -2.49, "lower_mark_eV": -4.3, "upper_mark_eV": -0.7}}, "states_at_the_fermi_level_per_eV_per_atom": 0.52, "mean_states_per_eV_per_atom_in_ranges_from_the_fermi_level": {"−1.5 to 0 eV": 0.76, "−0.3 to 0 eV": 0.77, "0 to 0.3 eV": 0.5, "0 to 1.5 eV": 0.67}, "shares_at_the_fermi_level_percent": {"Sc 3d": 63, "Si 3p": 12, "Ni 3d": 9, "the rest": 15}, "states_at_the_fermi_level_per_eV_per_atom_of_its_element": {"Sc 3d": 0.65, "Ni 3d": 0.29, "Si 3p": 0.19}}, "ground_state": {"method": "r²SCAN", "program": "our DFT code", "energy_above_hull_meV_per_atom": 28, "magnetic_order": "none"}, "notes_on_the_results": {"notes": ["Within 1.5 eV of the Fermi level the density of states, per eV and atom and averaged over about 0.1 eV, is highest (0.95) at −1.35 eV. Within 1.5 eV of the Fermi level it is lowest (0.45) at +0.10 eV."]}, "run_times": {"this_property": ["Our DFT code, r²SCAN single point with density of states (24 atoms, 144 k-points, 833-point k-mesh for the density of states): 87 s on 16 vCPUs (AMD EPYC)."]}}